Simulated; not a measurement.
{"formula": "C11H10ClNO2S", "space_group": "P-1", "property": "Bader charges", "method": {"name": "r²SCAN+rVV10, with Bader's analysis of the density", "program": "our DFT code", "known_error": "In our tests on over 100 crystals, our DFT code's and VASP's mean charges of an element differed by 0.01 e in the median, and by about 0.3 e at most, in perchlorates, where our DFT code's match a calculation with all the electrons."}, "notes": ["Sites are numbered by element in the order of the structure's list, and are given only where an element's atoms differ by 0.05 e or more.", "A Bader charge is not an oxidation state: in a salt it's usually smaller, and in an alloy it also counts how the atoms share the space.", "Our own script averages the atoms' charges, and gives any maximum of the density on a bond between two like atoms of a non-metal or metalloid to those atoms.", "The remaining notes are on the crystal's structure and ground state.", "In a crystal of molecules, the gap in r²SCAN+rVV10 was typically 35 to 45% narrower than by G₀W₀ in our tests."], "structure": {"cell": {"a": 5.41, "b": 8.121, "c": 13.042, "alpha": 81.32, "beta": 83.46, "gamma": 80.12}, "sites": [["C", "2i", 0.0236, 0.2673, 0.168], ["C", "2i", 0.0057, 0.7417, 0.942], ["C", "2i", 0.044, 0.777, 0.1479], ["C", "2i", 0.178, 0.1553, 0.898], ["C", "2i", 0.1978, 0.1743, 0.0004], ["C", "2i", 0.1884, 0.0898, 0.5906], ["C", "2i", 0.188, 0.5233, 0.6342], ["C", "2i", 0.1935, 0.6931, 0.6671], ["C", "2i", 0.2285, 0.6744, 0.9879], ["C", "2i", 0.2455, 0.6903, 0.0913], ["C", "2i", 0.4213, 0.7687, 0.6167], ["H", "2i", 0.0208, 0.7746, 0.6439], ["H", "2i", 0.0613, 0.7935, 0.2277], ["H", "2i", 0.0368, 0.4636, 0.6788], ["H", "2i", 0.1661, 0.5382, 0.5513], ["H", "2i", 0.3341, 0.0872, 0.8539], ["H", "2i", 0.3685, 0.1232, 0.0377], ["H", "2i", 0.3872, 0.6127, 0.9421], ["H", "2i", 0.4172, 0.6378, 0.1278], ["H", "2i", 0.4289, 0.7758, 0.5323], ["H", "2i", 0.4058, 0.3049, 0.3552], ["O", "2i", 0.2223, 0.228, 0.2072], ["O", "2i", 0.1967, 0.6797, 0.7781], ["N", "2i", 0.0217, 0.1785, 0.5522], ["S", "2i", 0.4323, 0.9763, 0.6508], ["Cl", "2i", 0.4773, 0.3803, 0.6546]], "relaxed_in": "r²SCAN+rVV10", "starting_structure": "a measured one from the Crystallography Open Database"}, "values": {"mean_charges_e": {"C": 0.23, "H": 0.09, "O": -1.19, "N": -1.27, "S": 0.52, "Cl": -0.3}, "charges_of_unlike_sites_e": {"C1": 1.6, "C2": -0.01, "C3": -0.05, "C4": -0.02, "C5": -0.03, "C6": 0.63, "C7": 0.1, "C8": 0.49, "C9": -0.03, "C10": -0.03, "C11": -0.09, "H1": 0.11, "H2": 0.05, "H3": 0.09, "H4": 0.11, "H5": 0.07, "H6": 0.08, "H7": 0.08, "H8": 0.07, "H9": 0.11, "H10": 0.1, "O1": -1.23, "O2": -1.14}, "mean_basin_volumes_Å3": {"C": 9.8, "H": 6.2, "O": 16.3, "N": 21.3, "S": 23.1, "Cl": 28.9}}, "ground_state": {"method": "r²SCAN+rVV10", "program": "our DFT code", "energy_above_hull_meV_per_atom": 278, "magnetic_order": "none"}, "notes_on_the_results": {"notes": ["The remaining notes are on the crystal's structure and ground state.", "Its volume ends 8% smaller than in the measured structure from which it began. The calculation leaves out thermal and zero-point expansion."]}, "run_times": {"this_property": ["Our DFT code, r²SCAN+rVV10 single point with Bader charges (52 atoms, 84 k-points): 38 s on 16 vCPUs (Intel Xeon)."]}}